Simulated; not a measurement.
{"formula": "SiO2", "space_group": "Pmmn", "property": "relaxed structure and formation energy", "method": {"name": "r²SCAN", "program": "dft", "known_error": "On oxides and halides in our tests, it missed measured formation enthalpies by 0.07 eV per atom and volumes by 1% on average. Its competing phases and elements may have used any of our builds. Put on one zero, their energies agreed within 0.13 meV per atom in nine of ten, but about one magnetic run in fifty ended in another state."}, "notes": ["A learned potential took the relaxation's first steps, and DFT finished it. No distortion of lower symmetry was looked for, except any that an order of spins or orbitals brings, so the crystal may be unstable against one.", "The hull is built from a list of measured and predicted phases of these elements, in the same method. Most of those were relaxed by a learned potential and then loosely by DFT, which in a few left the potential's cell as it was.", "A label such as Si1 counts that element's sites, in the structure's order.", "The formation energy is relative to diamond Si and O₂ molecules.", "The gap in r²SCAN is typically 20 to 30% too narrow, by our tests."], "values": {"formation_energy_eV_per_atom": -3.001, "energy_above_hull_meV_per_atom": 20, "cohesive_energy_eV_per_atom": 6.45, "band_gap_eV": 6.2, "gap_is_direct": true, "least_direct_gap_eV": 6.2, "density_g_per_cm3": 1.84, "volume_Å3_per_atom": 18.08, "magnetic_order": "none", "dimensions_of_bonding": 3, "is_polar": false, "nearest_neighbours_Å": {"Si–O": 1.6}, "neighbours": {"Si1, Si2, Si3, Si4, Si5, Si6 and Si7": "4 O at 1.60 to 1.62 Å [SiO₄ tetrahedron]", "O1, O2, O4, O7, O8, O9 and O10": "2 Si at 1.60 to 1.61 Å (155 to 180° apart)", "O3, O5 and O6": "2 Si at 1.61 to 1.62 Å (141 to 151° apart)"}, "shortest_distances_of_other_pairs_Å": {"Si–Si": 3.04}, "lowest_mixture_of_other_formulas": [{"formula": "Si6O13", "space_group": "C2/m", "share_of_atoms": 0.745, "formation_energy_eV_per_atom": -2.693, "structure_is_from": "the Materials Project"}, {"formula": "Si5O8", "space_group": "P1", "share_of_atoms": 0.255, "formation_energy_eV_per_atom": -2.453, "structure_is_from": "the Materials Project"}], "energy_above_that_mixture_meV_per_atom": -369}, "measured": ["Measured on SiO2 (quartz, P3121): band gap 9.0 eV (approximate).", "Measured on SiO2 (phase not stated): cohesive energy 6.43 eV per atom (heats of formation).", "Measured on SiO2 (phase not stated): cohesive energy 1861.3 kJ/mol (atomization enthalpy from thermochemical formation enthalpies).", "Measured on SiO2 (hexagonal): density 2650 kg/m³, or 2.65 g/cm³ (298 K).", "Measured on SiO2 (amorphous, fused quartz fiber): density 2.2 g/cm³.", "Measured on SiO2 (P3121): formation enthalpy -910.9 kJ/mol (298 K, Kubaschewski thermochemical tables).", "Measured on SiO2 (phase not stated): formation enthalpy -217.7 kcal/mol (298 K, crystalline).", "Measured on SiO2 (P3221): formation enthalpy -910.6 kJ/mol, or -3.146 eV/atom (298.15 K, CODATA key value).", "Measured on SiO2 (P42/mnm): optical gap 8.75 eV (single crystal, 290 K, optical absorption threshold).", "Measured on SiO2 (P3221): volume 12.56 Å³/atom (diffraction).", "Measured on SiO2 (P3221): volume 12.54 Å³/atom (diffraction).", "Measured on SiO2 (P3221): volume 12.55 Å³/atom (diffraction)."], "structure": {"origin_choice": 2, "cell": {"a": 5.235, "b": 21.942, "c": 11.331}, "sites": [["Si", "2a", 0.25, 0.25, 0.3032], ["Si", "2b", 0.25, 0.75, 0.5331], ["Si", "4e", 0.25, 0.0421, 0.9899], ["Si", "4e", 0.25, 0.0773, 0.7242], ["Si", "4e", 0.25, 0.1173, 0.2262], ["Si", "4e", 0.25, 0.5633, 0.6485], ["Si", "4e", 0.25, 0.6221, 0.4011], ["O", "4c", 0, 0, 0], ["O", "4e", 0.25, 0.0084, 0.6753], ["O", "4e", 0.25, 0.0777, 0.8661], ["O", "4e", 0.25, 0.0918, 0.0937], ["O", "4e", 0.25, 0.1906, 0.2198], ["O", "4e", 0.25, 0.5729, 0.5075], ["O", "4e", 0.25, 0.6904, 0.451], ["O", "4f", 0.0003, 0.25, 0.3854], ["O", "8g", 0.0002, 0.0944, 0.2959], ["O", "8g", 0.0001, 0.6124, 0.3212]], "relaxed_in": "r²SCAN", "before_relaxation": {"source": "a calculated one from the Materials Project", "space_group": "Pmmn", "origin_choice": 2, "cell": {"a": 5.234, "b": 21.925, "c": 11.328}, "sites": [["Si", "2a", 0.25, 0.25, 0.303], ["Si", "2b", 0.25, 0.75, 0.5333], ["Si", "4e", 0.25, 0.0421, 0.9901], ["Si", "4e", 0.25, 0.0774, 0.7246], ["Si", "4e", 0.25, 0.1173, 0.2267], ["Si", "4e", 0.25, 0.5632, 0.6482], ["Si", "4e", 0.25, 0.6221, 0.4009], ["O", "4c", 0, 0, 0], ["O", "4e", 0.25, 0.0084, 0.6761], ["O", "4e", 0.25, 0.0779, 0.8665], ["O", "4e", 0.25, 0.0915, 0.0944], ["O", "4e", 0.25, 0.1906, 0.2196], ["O", "4e", 0.25, 0.5727, 0.5071], ["O", "4e", 0.25, 0.6904, 0.4514], ["O", "4f", 0.0002, 0.25, 0.3851], ["O", "8g", 0.0003, 0.0945, 0.2966], ["O", "8g", 0.0001, 0.6125, 0.321]]}}, "notes_on_the_results": {"notes": ["Through its 4 O, each Si shares corners with 4 Si (Si–O–Si 141 to 180°).", "The crystal lies 20 meV per atom above another structure of this formula, a measured one (COD 9005017) in space group P3_221. That structure has a formation energy of −3.021 eV per atom and 12.6 Å³ per atom, and is listed with 9 atoms in its primitive cell. On its own mesh of k-points, that structure's gap is 6.6 eV in r²SCAN.", "No moments survive from a start with parallel spins.", "The band gap is direct, at Γ."]}, "run_times": {"relaxation_and_ground_state": ["The learned potential PET-MAD, first guess at the structure, which DFT may not use (72 atoms): 17 s on 4 vCPUs (Intel Xeon).", "r²SCAN single point, 2 runs (72 atoms): 13 s (8 k-points, spin-polarised) and 20 s (36 k-points) on 16 vCPUs (AMD EPYC).", "r²SCAN relaxation (72 atoms, 8 k-points, 4 steps): 12 s on 16 vCPUs (AMD EPYC).", "r²SCAN single point with band energies, 3 runs (72 atoms, 8 k-points): from 12 s (bands at 6 k-points) to 42 s (bands at 46 k-points) on 16 vCPUs (AMD EPYC), summing to 74 s.", "Together these used 33 vCPU-minutes."]}}